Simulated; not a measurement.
{"formula": "KMn(PO4)2", "space_group": "P-1", "property": "effective masses", "method": {"name": "r²SCAN+U without spin–orbit coupling or phonons, as the bare bands' conductivity masses, averaged over each edge's carriers at 300 K", "program": "The DFT code and BoltzTraP2 26.3.1"}, "notes": ["A carrier's mass is the harmonic mean over directions.", "The distance to the next band is the least at one k-point, among the states within 0.1 eV of the edge.", "A density-of-states mass is that of one band with both spins which would hold as many carriers.", "The moments are held in their order, which a real crystal may have lost at 300 K. Another order, even of nearly the same energy, can halve or double a heavy mass.", "These masses can depend strongly on the U, and with the same U two codes differed by a quarter in one of our tests. Real carriers in such a crystal may hop as small polarons, which are left out.", "Coordinates of k are in the reciprocal axes of the conventional cell.", "The remaining notes are on the crystal's structure and ground state.", "In our tests on oxides, the gap in r²SCAN with a U missed measured ones by 0.5 eV on average, and was about as often too wide as too narrow.", "r²SCAN+U can choose the wrong magnetic order, or give one to a crystal that really has none."], "caution": "Some of these results are doubtful; see the notes after them.", "values": {"electron_mass_mₑ": 1.7, "electron_masses_by_direction_mₑ": {"at 11° from [01−1]": 0.89, "at 23° from a": 1.7, "at 31° from the normal to the ac plane": 14}, "electron_density_of_states_mass_mₑ": 1.5, "effective_density_of_conduction_states_at_300_K_per_cm3": 4.5e+19, "conduction_bottom_at": "zone-boundary point k = (0, 0.5, 0)", "distance_to_the_next_conduction_band_of_its_spin_eV": 1.69, "distance_to_the_conduction_bottom_of_the_other_spin_eV": 2.51, "hole_mass_mₑ": 3.4, "hole_masses_by_direction_mₑ": {"at 2° from [11−1]": 1.4, "at 27° from the normal to the bc plane": 7.6, "at 24° from [011]": 15}, "hole_density_of_states_mass_mₑ": 5.8, "effective_density_of_valence_states_at_300_K_per_cm3": 3.5e+20, "valence_top_at": "zone-boundary point k = (0.5, 0, 0.5)", "distance_to_the_next_valence_band_of_its_spin_eV": 0.08, "distance_to_the_valence_top_of_the_other_spin_eV": 0.33}, "structure": {"cell": {"a": 4.812, "b": 4.816, "c": 7.439, "alpha": 84.84, "beta": 85.04, "gamma": 60.85}, "sites": [["K", "1a", 0, 0, 0], ["Mn", "1b", 0, 0, 0.5], ["P", "2i", 0.3572, 0.3544, 0.2876], ["O", "2i", 0.0814, 0.6766, 0.3451], ["O", "2i", 0.3011, 0.0742, 0.3583], ["O", "2i", 0.3202, 0.702, 0.6532], ["O", "2i", 0.3662, 0.3488, 0.0809]], "relaxed_in": "r²SCAN+U (U = 1.7 eV on Mn)", "starting_structure": "a calculated one from the Open Quantum Materials Database"}, "ground_state": {"method": "r²SCAN+U", "program": "dft", "energy_above_hull_meV_per_atom": 90, "magnetic_order": "ferromagnetic", "kind_of_order_is_decided_in_this_method": false}, "notes_on_the_results": {"notes": ["HSE06 puts the valence top near k = (0.29, −0.34, 0.08), so the holes' masses may differ from these.", "The gap of these bands, 0.41 eV, is well under HSE06's, 1.03, but HSE06 can overstate the gaps of such compounds, so either may be the nearer.", "The real crystal may be a metal, without these band edges.", "The remaining notes are on the crystal's structure and ground state.", "The crystal's relaxation began in space group P-3 with 12 atoms in the primitive cell, and didn't keep that symmetry."], "on_the_method": {"known_error": "We have no test on magnets or on bands as narrow as its holes', whose masses depend strongly on the functional and the U, and whose real carriers often hop as small polarons."}}, "run_times": {"this_property": ["r²SCAN+U single point with band energies, 5 runs (12 atoms, 288 k-points, spin-polarised): from 12 s (bands at 190 k-points) to 26 s (bands at 320 k-points) on 16 vCPUs, summing to 97 s.", "BoltzTraP2, band interpolation and Boltzmann transport (12 atoms, 6 bands, 719 irreducible k-points): 15 s on 4 vCPUs (AMD EPYC).", "Together these used 27 vCPU-minutes."]}}